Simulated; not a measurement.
{"formula": "Dy4CoCd", "space_group": "F-43m", "property": "plasma frequency and Fermi velocity", "method": {"name": "r²SCAN", "program": "Our DFT code and BoltzTraP2 26.3.1", "known_error": "In our tests on 28 metals, its plasma frequencies missed the measured ones by 13% in the median and were mostly too high, most of all in the magnets Fe and FeSn, at 1.7 and 2.6 times the measured."}, "notes": ["BoltzTraP2 interpolated the bands from 249 irreducible k-points. The sums over the Fermi surface are at 300 K, without spin–orbit coupling. The plasma frequency is Drude's, unscreened. All electrons are taken to have one mean free path λ, which isn't calculated. Correlations that make electrons heavier are left out.", "The remaining notes are on the crystal's structure and ground state.", "Dy is calculated as trivalent, with its 4f electrons held in the core, so their moment and levels are left out. Its PAW file is pslibrary's, regenerated with an added f projector that was set by agreement with VASP."], "structure": {"cell": {"a": 13.33}, "sites": [["Dy", "16e", 0.0964, 0.0964, 0.0964], ["Dy", "24f", 0.3109, 0, 0], ["Dy", "24g", 0.5615, 0.25, 0.25], ["Co", "16e", 0.8905, 0.8905, 0.8905], ["Cd", "16e", 0.3298, 0.3298, 0.3298]], "relaxed_in": "r²SCAN", "starting_structure": "a calculated one from the Materials Project"}, "values": {"plasma_frequency_eV": 1.81, "rms_fermi_velocity_1e5_m_per_s": 2.11, "resistivity_times_mean_free_path_1e-16_ohm_m2": 33.7}, "ground_state": {"method": "r²SCAN", "program": "our DFT code", "energy_above_hull_meV_per_atom": 0, "magnetic_order_without_4f_moments": "none"}, "notes_on_the_results": {"notes": ["On their own k-mesh, these sums have 0.69 states per eV and atom at the Fermi level."]}, "run_times": {"this_property": ["Our DFT code, r²SCAN single point with band energies, 9 runs (24 atoms, 5×5×5 k-mesh): from 21 s (bands at 10 k-points) to 3.8 min (bands at 320 k-points) on 16 vCPUs (AMD EPYC), summing to 19 min.", "BoltzTraP2, band interpolation and Boltzmann transport, 5 runs (24 atoms): from 4 s (15 bands, 10 irreducible k-points) to 9 s (15 bands, 249 irreducible k-points) on 4 vCPUs (AMD EPYC), summing to 25 s.", "Together these used 5.2 vCPU-hours."]}}